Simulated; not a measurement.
{"formula": "Cu2CdSnTe4", "space_group": "I-42m", "property": "point defect", "of": {"defect": "interstitial H"}, "method": {"name": "r²SCAN+rVV10 supercell at one k-point, searched from several starting structures in PBEsol, corrected for its size, and set against HSE06's band edges", "program": "VASP 6.6.1, with our DFT code for the band edges and the permittivity, and pydefect 0.10.1 for the correction", "known_error": "Hydrogen's levels were 0.07 eV from measured ones on average in eight semiconductors; formation energies were 0.5 eV off for Schottky and Frenkel pairs, nearly all in halides, and a like calculation of neutral oxygen vacancies was 0.8 eV off."}, "notes": ["Charges from +1 to −1 were calculated, in a supercell of 48 atoms whose images lie 11.6 Å apart. There, at one mean-value k-point, away from Γ, VASP relaxed eleven defect structures with PBEsol, and then, with r²SCAN+rVV10, the best at each charge that the defect held. A relaxation stops, often at its first step in the second functional, once it is predicted to gain under 4 meV more in the first or 8 meV in the second, and that gain is counted. One that runs out of steps may have up to 50 meV left. The size correction (after Kumagai and Oba) uses a static permittivity of 12.9 to 13.7 by axis, from our DFT code's perturbation theory with r²SCAN. That functional gives this crystal a direct gap of only 0.21 eV, so the permittivity is a rough one, from a coarse k-mesh that avoids the points of high symmetry.", "H₂ is taken as no richer than at 1000 K and 1 bar, and all else is at 0 K.", "Only its likeliest places were calculated, so a lower one may have been missed. Only the nearest neighbours are listed, so longer bonds may be left out.", "The remaining notes are on the crystal's structure and ground state.", "r²SCAN+rVV10 puts Cu's and Ag's filled d levels too high, so such a compound's gap is typically 0.6 to 1.1 eV too narrow, and can close.", "With spin–orbit coupling a gap in r²SCAN+rVV10 is usually too narrow, so it needn't be nearer the real one than the gap without."], "structure": {"cell": {"a": 6.218, "c": 12.299}, "sites": [["Cu", "4d", 0, 0.5, 0.25], ["Cd", "2a", 0, 0, 0], ["Sn", "2b", 0, 0, 0.5], ["Te", "8i", 0.2479, 0.2479, 0.358]], "relaxed_in": "r²SCAN+rVV10", "starting_structure": "a calculated one from the Materials Project"}, "values": {"host_band_gap_eV": 0.71, "stable_charges": [1, -1], "transition_levels": [{"charges": "+1/-1", "above_valence_band_eV": 0.58, "below_conduction_band_eV": 0.13}], "formation_energy_with_fermi_level_at_valence_band_top_eV": {"+1": 1.36, "-1": 2.51}, "formation_energy_with_fermi_level_in_mid_gap_eV": 1.71, "growth_for_these_energies": {"favours_the_defect": "most", "chemical_potentials_from_elements_at_0_K_eV": {"H": -0.71}, "in_equilibrium_with": ["H₂ gas at 1000 K and 1 bar"]}}, "ground_state": {"method": "r²SCAN+rVV10", "program": "our DFT code", "energy_above_hull_meV_per_atom": 12, "magnetic_order": "none"}, "notes_on_the_results": {"notes": ["Aligned by the mean electrostatic potential, HSE06's valence-band top lies 0.39 eV below r²SCAN+rVV10's, and its conduction-band bottom 0.12 eV above r²SCAN+rVV10's, whose gap is 0.19 eV with the supercell's settings. Spin–orbit coupling is left out, and may narrow that gap by up to a few tenths of an eV. Unless it is said below, a deep level stays put while those edges move, so its depth changes by that edge's shift.", "The level (+1/−1) takes more than one electron at once (negative U), and there the charge 0 lies 0.11 eV higher by a hydrogen-like estimate.", "At a charge of +1, it has 1 Cu at 1.74 Å and 1 Te at 1.77 Å. At a charge of −1, it has 1 Te at 1.75 Å."]}, "run_times": {"this_property": ["Our DFT code, r²SCAN single point, 2 runs (8 atoms): 9 s (36 k-points) and 13 s (144 k-points) on 4 vCPUs (AMD EPYC).", "Our DFT code, r²SCAN single point with band energies, 4 runs (8 atoms): from 9 s (5×5×5 k-mesh, bands at 3 k-points) to 23 s (5×5×5 k-mesh, bands at 61 k-points) on 4 vCPUs (AMD EPYC), summing to 54 s.", "Our DFT code, HSE06 single point with band energies, 2 runs (8 atoms, 75 k-points): 79 s (bands at 2 k-points) and 1.8 min (bands at 3 k-points) on 16 vCPUs (AMD EPYC).", "Our DFT code, HSE06 single point (8 atoms, 75 k-points): 40 s on 16 vCPUs (AMD EPYC).", "Our DFT code, r²SCAN DFPT permittivity and Born charges with their ground state (8 atoms, 32 k-points): 8.8 min on 4 vCPUs (AMD EPYC).", "Our DFT code, r²SCAN DFPT Γ-point phonons with their ground state (8 atoms, 32 k-points): 29 min on 4 vCPUs (AMD EPYC).", "pydefect, finite-size charge corrections, 11 runs: 2 to 3 s each on 4 vCPUs (AMD EPYC), summing to 23 s.", "Its runs, timed or not, include those on the perfect crystal, and any on an element, but not those behind its hull of competing phases."]}}